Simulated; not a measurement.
{"material": "amorphous SiO₂/largely crystalline HfO₂ with an oxide layer of Lu, at 3.6×10¹⁴ cations/cm²", "family": "thinner and thicker dipole layers between amorphous silica and largely crystalline hafnia", "design": {"dopant": "Lu", "codopant": null, "share": 50, "cations": 4}, "added_cations_1e14_per_cm2": {"Lu": 3.63}, "method": "Learned potentials made this structure. NEP89 quenched the two films, and PET-MAD relaxed them, and then, with every mass set to 25 u, melted the middle of the stack at 5000 K, held it at 3200 K for 4.5 ps, cooled it to 1400 K in 9 ps and then to 100 K, and relaxed it. r²SCAN at 500 eV (PAW, Γ point, dipole correction) then relaxed it for up to 12 steps, towards 0.12 eV/Å. Atoms tagged 0 stayed where the potentials put them, and those tagged 2 moved as one body. The undoped stacks' and crystalline oxides' values were calculated beforehand in the DFT code, with the same PAW files. A threshold shift is the vacuum step of a blank, which is the same stack with a layer of HfO₂, less this stack's. The blank's layer has as many cations as this one. What HSE06 adds to the blank is taken from a blank with eight. No cell was tested for whether bonds still join the silica to the hafnia.", "check_against_measurements": "At this dose the method failed its check. With La, Al and Y, mean shifts from the blank were 0.165 V off, where predicting no shift gives 0.166, though the three came out in the measured order. From the stack with no layer, which wasn't the check's zero, they were 0.05 V off. The measured values were interpolated or scaled from other doses, and the other elements and quantities are unchecked at this one. No measured shift was compared for Lu.", "limits": "There is no silicon channel, gate metal or fixed charge, and the layer was put at the interface by hand. The potentials have no explicit long-range electrostatics. PET-MAD's energies favour large dipoles more than r²SCAN's do, so it probably exaggerates differences between layers. The slab's free faces can set its gap. The melt's height is fixed by an assumed volume for each oxide, which the added thickness mostly repeats.", "note": "This is one small glass. Its step scatters from glass to glass by 0.6 to 1.2 V, depending on the layer, so only the mean of many is a prediction. A state's shares are as the DFT code divides it among the atoms, and another division would give other shares.", "zero_of_the_shifts": "The blank only adds HfO₂ to HfO₂, which should shift nothing, yet its vacuum step lies 0.21 ± 0.05 V from that of the stack with no layer, for an unknown cause. So the zero of these shifts is unsure by about that much, and those from the blank were mostly more negative than the measured ones. This layer's mean shift is negative from the blank and positive from the stack with no layer, so the calculation doesn't show which way it moves a threshold.", "threshold_shift_of_all_cells_V": {"mean": -0.047, "standard_error": 0.087, "cells": 128, "mean_from_the_stack_with_no_layer": 0.166}, "r2SCAN": {"vacuum_step_hafnia_less_silica_eV": -3.554, "slab_gap_eV": 1.485, "highest_filled_state_shares": {"Si": 0.06, "O": 0.94, "Hf": 0.0, "Lu": 0.0}, "lowest_empty_state_shares": {"Si": 0.0, "O": 0.37, "Hf": 0.63, "Lu": 0.0}, "threshold_shift_V": 2.487, "largest_force_left_eV_per_angstrom": 0.066, "dopants": {"Lu": {"effective_coordination_number": 5.41, "oxygen_bond_angstrom": 2.218, "share_of_its_oxygens_on_Si": 0.5, "share_of_its_oxygens_on_Hf": 0.78}}, "Si_O_Si_bridges": 42, "oxygens_on_one_Si": 12, "O_O_bonds": 0}, "structure_from_the_learned_potentials": {"cell_angstrom": [10.5, 10.5, 28.0], "elements": "Si Si Si O O Si O Si O O O O O Si O Si O Si O O O Si O O Si O O O O O Si Si Si O Si Si O Si O O O O Si O Si O O O O O Si Si O O O Si Si O O O Si O O Si O O O O O O O O Hf O O O Hf O O O O O O O O O O O Hf Hf O O O O Hf O Hf Hf Hf Hf Hf O O O O Hf O Hf O Hf Hf O O O O Hf O O Hf O Hf Hf Hf O O Hf Hf O Hf Hf O O O O Hf O O O O O O O O O O Lu Lu O O O O O Lu Lu", "tags": "1000001001111010101000100000111111001100000110100011111111101111011010001222122122122221111112211121212112121222112111222112211122122121112212211111111111", "positions_angstrom": [[6.635, 9.388, 15.504], [4.351, 6.326, 8.968], [2.448, 8.462, 8.119], [2.838, 4.144, 6.279], [7.627, 9.33, 5.422], [5.653, 1.527, 7.869], [5.193, 0.677, 9.149], [7.677, 0.293, 6.116], [6.146, 0.677, 6.549], [0.605, 4.807, 13.432], [7.886, 7.675, 12.561], [4.185, 6.194, 10.606], [3.364, 9.24, 13.51], [7.079, 5.138, 6.222], [7.457, 9.956, 11.273], [1.261, 4.443, 6.529], [2.264, 4.516, 10.463], [0.442, 7.311, 6.47], [3.706, 9.574, 10.877], [1.574, 8.473, 6.736], [0.241, 3.421, 5.728], [9.214, 2.897, 6.044], [8.681, 5.019, 12.409], [8.537, 1.519, 5.385], [8.112, 7.9, 6.052], [5.745, 7.101, 8.81], [7.882, 7.853, 7.673], [10.353, 6.924, 7.921], [10.389, 3.834, 10.793], [9.62, 0.155, 12.265], [10.268, 7.547, 9.455], [9.012, 10.249, 10.796], [7.953, 6.198, 13.208], [0.387, 6.249, 10.278], [7.291, 6.694, 8.662], [4.309, 4.074, 6.958], [5.486, 8.752, 12.408], [7.085, 9.068, 12.534], [3.362, 9.729, 8.467], [4.557, 2.524, 7.27], [8.149, 4.062, 5.66], [8.451, 0.153, 7.534], [8.473, 1.536, 8.402], [9.672, 8.94, 10.199], [3.769, 0.167, 9.688], [7.405, 5.312, 7.813], [1.328, 8.364, 9.291], [3.285, 7.091, 8.034], [7.002, 2.208, 8.472], [9.685, 7.836, 5.617], [4.236, 9.888, 12.343], [10.051, 4.12, 12.36], [8.435, 6.779, 9.789], [3.13, 5.757, 12.902], [9.874, 2.674, 13.109], [9.774, 1.112, 13.541], [3.565, 2.169, 11.776], [9.021, 1.067, 9.859], [2.881, 9.357, 17.248], [4.376, 4.826, 8.392], [3.427, 5.003, 11.447], [6.416, 5.773, 13.691], [4.32, 3.627, 11.631], [0.816, 4.774, 9.78], [0.984, 4.418, 8.149], [3.092, 1.512, 10.331], [4.569, 0.974, 12.428], [9.368, 2.627, 7.642], [2.372, 2.409, 12.786], [7.318, 6.586, 5.487], [1.026, 5.926, 5.891], [5.529, 4.662, 6.032], [1.212, 9.876, 18.476], [3.841, 6.295, 20.792], [6.328, 1.048, 22.551], [3.841, 9.794, 20.794], [6.537, 2.956, 18.357], [6.371, 6.295, 20.595], [1.124, 6.291, 20.616], [0.132, 2.411, 16.65], [6.328, 4.546, 22.549], [3.529, 1.041, 22.612], [2.342, 1.194, 18.422], [8.768, 8.042, 22.615], [1.083, 4.541, 22.572], [6.328, 8.051, 22.545], [9.098, 2.788, 20.8], [5.314, 0.927, 18.925], [6.784, 9.79, 18.522], [4.294, 7.794, 16.976], [8.039, 8.331, 19.053], [7.746, 1.153, 17.961], [7.083, 9.798, 14.006], [6.37, 9.802, 20.591], [2.38, 6.292, 22.195], [7.955, 9.388, 16.47], [1.227, 6.064, 18.446], [7.001, 5.444, 15.756], [10.216, 1.04, 21.095], [9.287, 0.897, 16.661], [7.621, 9.793, 22.179], [2.278, 4.16, 18.374], [1.125, 9.793, 20.614], [5.567, 10.131, 16.547], [10.411, 4.572, 19.002], [2.38, 2.79, 22.195], [5.102, 4.415, 18.939], [10.213, 4.539, 21.097], [7.774, 4.378, 19.017], [7.621, 6.292, 22.182], [2.38, 9.792, 22.196], [9.097, 9.79, 20.798], [0.572, 6.157, 16.558], [7.145, 3.694, 16.514], [6.373, 2.791, 20.592], [0.87, 2.76, 18.492], [4.744, 2.706, 17.025], [5.847, 7.972, 15.384], [7.621, 2.789, 22.181], [3.528, 8.042, 22.611], [4.959, 4.544, 21.076], [3.886, 4.514, 17.262], [7.738, 6.32, 19.037], [1.125, 2.786, 20.613], [3.844, 2.793, 20.796], [1.605, 6.054, 14.673], [3.954, 0.886, 17.232], [3.128, 6.51, 17.938], [4.958, 8.046, 21.073], [4.96, 1.044, 21.075], [2.916, 1.086, 15.572], [1.084, 8.043, 22.572], [8.767, 4.539, 22.613], [2.598, 4.448, 15.588], [10.214, 8.042, 21.097], [7.997, 6.5, 17.108], [10.353, 0.92, 18.916], [5.176, 5.872, 16.468], [1.084, 1.044, 22.572], [8.77, 1.038, 22.614], [0.131, 9.814, 16.738], [9.098, 6.292, 20.803], [3.527, 4.544, 22.61], [8.625, 6.344, 14.694], [0.432, 7.972, 18.828], [4.592, 7.134, 13.652], [1.892, 9.606, 15.005], [8.726, 1.098, 14.797], [3.174, 7.328, 15.247], [0.61, 7.87, 14.594], [5.328, 8.27, 18.677], [0.656, 0.68, 14.269], [9.626, 7.735, 16.13], [1.683, 2.615, 14.676]]}, "structure_after_r2SCAN": {"cell_angstrom": [10.5, 10.5, 28.0], "elements": "Si Si Si O O Si O Si O O O O O Si O Si O Si O O O Si O O Si O O O O O Si Si Si O Si Si O Si O O O O Si O Si O O O O O Si Si O O O Si Si O O O Si O O Si O O O O O O O O Hf O O O Hf O O O O O O O O O O O Hf Hf O O O O Hf O Hf Hf Hf Hf Hf O O O O Hf O Hf O Hf Hf O O O O Hf O O Hf O Hf Hf Hf O O Hf Hf O Hf Hf O O O O Hf O O O O O O O O O O Lu Lu O O O O O Lu Lu", "tags": "1000001001111010101000100000111111001100000110100011111111101111011010001222122122122221111112211121212112121222112111222112211122122121112212211111111111", "positions_angstrom": [[6.709, 9.053, 15.319], [4.351, 6.326, 8.968], [2.448, 8.462, 8.119], [2.838, 4.144, 6.279], [7.627, 9.33, 5.422], [5.653, 1.527, 7.869], [5.224, 0.654, 9.154], [7.677, 0.293, 6.116], [6.146, 0.677, 6.549], [0.604, 4.558, 13.332], [7.884, 7.467, 12.401], [4.213, 6.126, 10.624], [3.503, 9.072, 13.46], [7.079, 5.138, 6.222], [7.446, 9.814, 11.112], [1.261, 4.443, 6.529], [2.286, 4.42, 10.403], [0.442, 7.311, 6.47], [3.688, 9.525, 10.842], [1.574, 8.473, 6.736], [0.241, 3.421, 5.728], [9.214, 2.897, 6.044], [8.683, 4.754, 12.262], [8.537, 1.519, 5.385], [8.112, 7.9, 6.052], [5.745, 7.101, 8.81], [7.882, 7.853, 7.673], [10.353, 6.924, 7.921], [10.439, 3.668, 10.697], [9.573, -0.075, 12.192], [10.307, 7.483, 9.45], [8.997, 10.166, 10.682], [7.956, 5.971, 12.997], [0.38, 6.164, 10.288], [7.291, 6.694, 8.662], [4.309, 4.074, 6.958], [5.525, 8.604, 12.222], [7.126, 8.877, 12.348], [3.362, 9.729, 8.467], [4.557, 2.524, 7.27], [8.149, 4.062, 5.66], [8.451, 0.153, 7.534], [8.473, 1.536, 8.402], [9.686, 8.896, 10.071], [3.797, 0.139, 9.67], [7.405, 5.312, 7.813], [1.372, 8.289, 9.322], [3.285, 7.091, 8.034], [7.002, 2.208, 8.472], [9.685, 7.836, 5.617], [4.311, 9.775, 12.274], [10.065, 3.881, 12.253], [8.418, 6.734, 9.802], [3.134, 5.541, 12.83], [9.885, 2.435, 13.012], [9.775, 0.878, 13.447], [3.637, 2.056, 11.738], [9.021, 1.053, 9.859], [2.957, 8.973, 17.075], [4.376, 4.826, 8.392], [3.469, 4.856, 11.356], [6.431, 5.512, 13.473], [4.384, 3.509, 11.564], [0.824, 4.705, 9.754], [0.984, 4.418, 8.149], [3.1, 1.463, 10.305], [4.65, 0.861, 12.379], [9.368, 2.627, 7.642], [2.438, 2.265, 12.742], [7.318, 6.586, 5.487], [1.026, 5.926, 5.891], [5.529, 4.662, 6.032], [1.305, 9.456, 18.287], [3.964, 5.859, 20.602], [6.451, 0.613, 22.361], [3.964, 9.358, 20.603], [6.64, 2.566, 18.147], [6.493, 5.859, 20.404], [1.246, 5.855, 20.425], [0.206, 2.047, 16.512], [6.45, 4.11, 22.358], [3.651, 0.605, 22.421], [2.441, 0.772, 18.293], [8.891, 7.607, 22.424], [1.205, 4.106, 22.381], [6.451, 7.616, 22.354], [9.22, 2.352, 20.609], [5.399, 0.496, 18.757], [6.869, 9.371, 18.333], [4.374, 7.408, 16.773], [8.138, 7.9, 18.852], [7.833, 0.763, 17.815], [7.129, 9.558, 13.852], [6.493, 9.366, 20.4], [2.502, 5.856, 22.004], [8.026, 9.011, 16.294], [1.329, 5.648, 18.244], [7.06, 5.078, 15.52], [10.338, 0.604, 20.904], [9.374, 0.526, 16.53], [7.744, 9.357, 21.989], [2.392, 3.749, 18.174], [1.247, 9.357, 20.423], [5.646, 9.775, 16.371], [10.526, 4.151, 18.824], [2.502, 2.355, 22.004], [5.219, 4.02, 18.761], [10.335, 4.104, 20.907], [7.901, 3.946, 18.836], [7.743, 5.857, 21.991], [2.502, 9.356, 22.005], [9.22, 9.355, 20.607], [0.643, 5.798, 16.396], [7.202, 3.341, 16.315], [6.495, 2.355, 20.401], [1.003, 2.344, 18.326], [4.834, 2.31, 16.86], [5.936, 7.633, 15.184], [7.743, 2.353, 21.99], [3.651, 7.606, 22.42], [5.082, 4.109, 20.885], [3.996, 4.132, 17.062], [7.845, 5.887, 18.829], [1.248, 2.35, 20.422], [3.966, 2.358, 20.605], [1.711, 5.751, 14.495], [4.031, 0.5, 17.064], [3.226, 6.116, 17.756], [5.081, 7.61, 20.883], [5.083, 0.608, 20.884], [2.914, 0.776, 15.48], [1.207, 7.608, 22.381], [8.889, 4.103, 22.422], [2.685, 4.13, 15.443], [10.336, 7.606, 20.906], [8.084, 6.062, 16.902], [10.449, 0.504, 18.738], [5.281, 5.515, 16.306], [1.207, 0.608, 22.381], [8.893, 0.603, 22.423], [0.205, 9.43, 16.57], [9.221, 5.856, 20.612], [3.65, 4.108, 22.419], [8.635, 6.104, 14.485], [0.522, 7.553, 18.669], [4.659, 6.944, 13.408], [1.92, 9.303, 14.853], [8.747, 0.841, 14.714], [3.274, 7.036, 15.067], [0.696, 7.543, 14.45], [5.423, 7.866, 18.488], [0.663, 0.397, 14.14], [9.69, 7.354, 15.959], [1.694, 2.328, 14.608]]}, "run_times": ["melt and quench of 2 cells with the learned potential PET-MAD, 64 runs (154 atoms): 1,735 to 4,875 s each on 4 vCPUs (AMD EPYC, Intel Xeon).", "r²SCAN relaxation, 128 runs (154 atoms): 93 to 988 s each on 16 vCPUs (AMD EPYC, Intel Xeon).", "HSE06 single point, 4 runs (154 atoms): 385 to 633 s each on 16 vCPUs (AMD EPYC, Intel Xeon)."]}